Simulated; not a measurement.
{"formula": "Co2Ni2Pt5", "space_group": "C2/m", "property": "relaxed structure and formation energy", "method": {"name": "r²SCAN", "program": "dft", "known_error": "On magnetic metals in our tests, it missed measured formation enthalpies by 0.08 eV per atom and volumes by 2% on average. Its competing phases and elements may have used any of our builds. Put on one zero, their energies agreed within 0.13 meV per atom in nine of ten, but about one magnetic run in fifty ended in another state."}, "notes": ["A learned potential took the relaxation's first steps, and DFT finished it. No distortion of lower symmetry was looked for, except any that an order of spins or orbitals brings, so the crystal may be unstable against one.", "The values with spin–orbit coupling rest on a further run, with no atom moved and the spins started along c. All the others leave it out.", "The hull is built from a list of measured and predicted phases of these elements, in the same method. Most of those were relaxed by a learned potential and then loosely by DFT, which in a few left the potential's cell as it was.", "In our tests the cohesive energies of 22 transition metals missed by 0.4 eV per atom on average, and a compound carries its elements' errors in proportion.", "The states at the Fermi level are averaged over about 0.1 eV.", "A label such as Pt1 counts that element's sites, in the structure's order.", "The formation energy is relative to ferromagnetic fcc Co (lower in r²SCAN than its usual form), ferromagnetic fcc Ni and fcc Pt.", "Our list of phases has no other structure of this formula, so none was compared.", "r²SCAN puts the magnetic metals Cr, Fe and Co too low in energy beside many of their compounds, so one that has been made can seem unstable, most of all where that element is among its competing phases. In our tests, the formation energies of CoSb, Co₂P, Zr₂Co, HfCo₂, FeGe, FeSi and Cr₃Si lay about 0.1 to 0.2 eV per atom above measured ones, but those of Pt's alloys with Cr or Fe (CrPt₃, FePt, FePt₃ and Fe₃Pt) lay about as far below.", "r²SCAN can give a metal moments that are too large, or that the real one lacks, and can choose the wrong order."], "values": {"formation_energy_eV_per_atom": -0.105, "energy_above_hull_meV_per_atom": 39, "cohesive_energy_eV_per_atom": 5.34, "band_gap_eV": 0.0, "states_at_fermi_level_per_eV_per_atom": 0.8, "unenhanced_sommerfeld_coefficient_mJ_per_K2_per_mol_of_atoms": 1.88, "density_g_per_cm3": 16.5, "volume_Å3_per_atom": 13.54, "magnetic_order": "ferromagnetic", "kind_of_order_is_decided_in_this_method": true, "net_moment_μB_per_formula_unit": 7.88, "formation_energy_with_spin_orbit_eV_per_atom": -0.095, "band_gap_with_spin_orbit_eV": 0.0, "states_at_fermi_level_with_spin_orbit_per_eV_per_atom": 0.84, "dimensions_of_bonding": 3, "is_polar": false, "nearest_neighbours_Å": {"Co–Co": 2.61, "Co–Pt": 2.63, "Ni–Pt": 2.63, "Pt–Pt": 2.63}, "neighbours": {"Co": "2 Co at 2.61 Å, 9 Pt at 2.63 to 2.79 Å and 1 Ni at 2.72 Å [cuboctahedron]", "Ni": "8 Pt at 2.63 to 2.72 Å, 3 Ni (2 at 2.67 and 1 at 2.71 Å) and 1 Co at 2.72 Å [cuboctahedron]", "Pt1": "6 Co (2 at 2.66 and 4 at 2.68 Å) and 6 Pt (4 at 2.69 and 2 at 2.74 Å) [cuboctahedron]", "Pt2": "5 Pt at 2.63 to 2.74 Å, 5 Ni (2 at 2.63, 1 at 2.66 and 2 at 2.67 Å) and 2 Co at 2.72 Å [cuboctahedron]", "Pt3": "4 Co (2 at 2.63, 1 at 2.66 and 1 at 2.79 Å), 3 Ni (2 at 2.63 and 1 at 2.72 Å) and 5 Pt (1 at 2.65, 2 at 2.69 and 2 at 2.72 Å) [cuboctahedron]"}, "lowest_mixture_of_other_formulas": [{"formula": "Co2Ni3Pt5", "space_group": "C2/m", "share_of_atoms": 0.556, "formation_energy_eV_per_atom": -0.14, "structure_is_from": "Alexandria"}, {"formula": "CoPt2", "space_group": "I4/mmm", "share_of_atoms": 0.333, "formation_energy_eV_per_atom": -0.152, "structure_is_from": "Alexandria"}, {"formula": "NiPt", "space_group": "P4/mmm", "share_of_atoms": 0.111, "formation_energy_eV_per_atom": -0.132, "structure_is_from": "the Materials Project"}], "energy_above_that_mixture_meV_per_atom": 39}, "structure": {"cell": {"a": 8.537, "b": 3.727, "c": 8.098, "beta": 108.93}, "sites": [["Co", "4i", 0.3298, 0, 0.1073], ["Ni", "4i", 0.3324, 0, 0.4438], ["Pt", "2a", 0, 0, 0], ["Pt", "4i", 0.0036, 0, 0.3391], ["Pt", "4i", 0.3245, 0, 0.7766]], "relaxed_in": "r²SCAN", "before_relaxation": {"source": "a calculated one from the Alexandria database", "space_group": "C2/m", "cell": {"a": 8.577, "b": 3.773, "c": 8.125, "beta": 108.74}, "sites": [["Co", "4i", 0.3302, 0, 0.108], ["Ni", "4i", 0.3328, 0, 0.4425], ["Pt", "2a", 0, 0, 0], ["Pt", "4i", 0.0036, 0, 0.3385], ["Pt", "4i", 0.3257, 0, 0.7777]]}}, "run_times": {"relaxation_and_ground_state": ["The learned potential PET-OMat, first guess at the structure, which DFT may not use (9 atoms): 13 s on 4 vCPUs (AMD EPYC).", "r²SCAN single point, 2 runs (9 atoms): 17 s (72 k-points, spin-polarised) and 20 s (384 k-points, light settings) on 4 vCPUs (AMD EPYC).", "r²SCAN single point, 28 runs (spin-polarised): from 6 s (9 atoms, 384 k-points, light settings) to 2.0 min (36 atoms, 96 k-points, light settings) on 16 vCPUs (AMD EPYC), summing to 15 min.", "r²SCAN relaxation, 4 runs (spin-polarised): from 24 s (9 atoms, 320 k-points, 6 steps) to 43 s (9 atoms, 735 k-points, 4 steps) on 16 vCPUs (AMD EPYC), summing to 2.3 min.", "r²SCAN single point with band energies (9 atoms, 735 k-points, bands at 482 k-points, spin-polarised): 44 s on 16 vCPUs (AMD EPYC).", "r²SCAN single point with density of states (9 atoms, 144 k-points, 1,152-point k-mesh for the density of states, spin-polarised): 20 s on 16 vCPUs (AMD EPYC).", "r²SCAN+SOC single point with density of states (9 atoms, 144 k-points, 1,152-point k-mesh for the density of states): 49 s on 16 vCPUs (AMD EPYC).", "Together these used 5.2 vCPU-hours."]}}